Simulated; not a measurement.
{"formula": "Co4N", "space_group": "Pm-3m", "property": "vacancy", "of": {"defect": "N vacancy", "charge": 0}, "method": {"name": "r²SCAN supercell, relaxed in a fixed cell", "program": "dft", "known_error": "In 25 pure metals the vacancy's energy was 0.3 eV from the measured one on average and up to 1.1 eV off; no alloy or metallic compound was checked, and of magnetic compounds only two oxides, whose O vacancies were 0.3 and 0.9 eV too high."}, "notes": ["It is in a ferromagnetic supercell of 80 atoms that repeats every 10.5 Å.", "The remaining notes are on the crystal's structure and ground state.", "r²SCAN can give a metal moments that are too large, or that the real one lacks, and can choose the wrong order.", "r²SCAN puts the magnetic metals Cr, Fe and Co too low in energy beside many of their compounds, so this crystal's energy above the hull may be too high."], "values": {"formation_energy_with_its_atom_put_in_its_element_eV": -0.05, "the_same_with_no_atom_moved_eV": 0.64, "element_as": "N₂ molecules", "change_of_net_moment_muB": 0.7}, "structure": {"cell": {"a": 3.704}, "sites": [["Co", "1a", 0, 0, 0], ["Co", "3c", 0, 0.5, 0.5], ["N", "1b", 0.5, 0.5, 0.5]], "relaxed_in": "r²SCAN", "starting_structure": "a calculated one from the Materials Cloud three-dimensional crystals database, as copied in the data set Massive Atomic Diversity"}, "ground_state": {"method": "r²SCAN", "program": "dft", "energy_above_hull_meV_per_atom": 94, "magnetic_order": "ferromagnetic"}, "notes_on_the_results": {"notes": ["Since its energy is below zero, the perfect crystal would give up some N to the element.", "Relaxing moves the nearest atoms: 6 Co by 0.12 Å inwards on average.", "A learned potential (PET-OMat) gave DFT its first guess, and found no other low minimum by pushing the atoms around this vacancy."]}, "run_times": {"this_property": ["The learned potential PET-OMat, relaxations of a supercell with a vacancy (79 atoms, 1 defect position): 47 s on 16 vCPUs (Intel Xeon).", "r²SCAN relaxation in a fixed cell, 2 runs (3×3×3 k-mesh, spin-polarised): 64 s (79 atoms, 5 steps) and 75 s (80 atoms, 6 steps) on 16 vCPUs (AMD EPYC).", "r²SCAN single point, 2 runs (5 atoms, spin-polarised): 7 s (432 k-points) and 17 s (3,456 k-points) on 4 vCPUs (AMD EPYC).", "r²SCAN single point, 2 runs (79 atoms, spin-polarised): 44 s (3×3×3 k-mesh) and 3.6 min (6×6×6 k-mesh) on 16 vCPUs (AMD EPYC).", "Together these used 2.0 vCPU-hours.", "Its runs, timed or not, include those on the perfect crystal, but not any shared ones behind its element's energy."]}}